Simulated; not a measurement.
{"formula": "CsGa(SeO4)2", "space_group": "C2/m", "property": "electric field gradients and quadrupole couplings", "method": {"name": "r²SCAN", "program": "dft", "known_error": "In our tests on 74 crystals, 83 quadrupole couplings of various elements lay typically 10% from the measured ones, and within 25% four times in five, though small ones can be far off."}, "notes": ["The gradients are for atoms at rest. Vzz is the tensor's principal value of largest size. A coupling is the size of eQVzz/h, for the isotope's tabulated quadrupole moment Q (Stone, IAEA, INDC(NDS)-0833, 2021). A site's number counts its element's sites in the structure's order.", "The remaining notes are on the crystal's structure and ground state.", "The gap in r²SCAN is typically 20 to 30% too narrow, by our tests."], "structure": {"cell": {"a": 8.317, "b": 5.388, "c": 8.792, "beta": 96.78}, "sites": [["Cs", "2a", 0, 0, 0], ["Ga", "2c", 0, 0, 0.5], ["Se", "4i", 0.3781, 0, 0.6773], ["O", "4i", 0.2352, 0, 0.5307], ["O", "4i", 0.3187, 0, 0.8457], ["O", "8j", -0.0049, 0.2527, 0.6631]], "relaxed_in": "r²SCAN", "starting_structure": "a calculated one from the Open Quantum Materials Database"}, "values": {"sites": {"Cs": {"Vzz_1e21_V_per_m2": -6.69, "asymmetry": 0.66, "isotope": "133Cs", "quadrupole_coupling_size_MHz": 0.555, "highest_NQR_line_MHz": 0.113}, "Ga": {"Vzz_1e21_V_per_m2": 1.41, "asymmetry": 0.45, "Vzz_axis": "at 84° to its shortest bond (to O)", "isotope": "69Ga", "quadrupole_coupling_size_MHz": 5.83, "highest_NQR_line_MHz": 3.02}, "Se": {"Vzz_1e21_V_per_m2": -5.68, "asymmetry": 0.34}, "O1": {"Vzz_1e21_V_per_m2": 18.3, "asymmetry": 0.32, "isotope": "17O", "quadrupole_coupling_size_MHz": 11.3, "highest_NQR_line_MHz": 3.33}, "O2": {"Vzz_1e21_V_per_m2": 18.3, "asymmetry": 0.04, "isotope": "17O", "quadrupole_coupling_size_MHz": 11.3, "highest_NQR_line_MHz": 3.39}, "O3": {"Vzz_1e21_V_per_m2": 17.6, "asymmetry": 0.27, "isotope": "17O", "quadrupole_coupling_size_MHz": 10.9, "highest_NQR_line_MHz": 3.23}}}, "ground_state": {"method": "r²SCAN", "program": "dft", "energy_above_hull_meV_per_atom": 0, "magnetic_order": "none"}, "notes_on_the_results": {"notes": ["By Löwdin's projections, Ga's p orbital along the axis of Vzz holds 0.41 electrons, and the two across it 0.42 each on average. These counts move charge from anions to cations, so they compare only between sites with like neighbours, and to about 0.03 electron. In our tests an imbalance of under 0.2 electron followed the gradient poorly."]}, "run_times": {"this_property": ["r²SCAN single point with electric field gradients (12 atoms, 243 k-points): 26 s on 4 vCPUs (Intel Xeon).", "r²SCAN single point (12 atoms, 243 k-points): 34 s on 4 vCPUs (Intel Xeon).", "Together these used 4.0 vCPU-minutes."]}}